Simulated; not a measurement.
{"material": "amorphous SiO₂/largely crystalline HfO₂ with an oxide layer of 75% Sr and 25% Sn", "family": "dipole layers between amorphous silica and largely crystalline hafnia", "design": {"dopant": "Sr", "codopant": "Sn", "share": 25}, "added_cations_1e14_per_cm2": {"Sn": 1.81, "Sr": 5.44}, "method": "Learned potentials made this structure. NEP89 quenched the two films, and PET-MAD relaxed them, and then, with every mass set to 25 u, melted the middle of the stack at 5000 K, held it at 3200 K for 4.5 ps, cooled it to 1400 K in 9 ps and then to 100 K, and relaxed it. r²SCAN at 500 eV (PAW, Γ point, dipole correction) then relaxed it for up to 12 steps, towards 0.12 eV/Å. Atoms tagged 0 stayed where the potentials put them, and those tagged 2 moved as one body. The undoped stacks' and crystalline oxides' values were calculated beforehand in the DFT code, with the same PAW files. A threshold shift is the vacuum step of a blank, which is the same stack with a layer of HfO₂, less this stack's.", "check_against_measurements": "This method missed its check: for six elements, differences between mean shifts were 0.32 V off, where 0.25 was allowed and predicting no change gives 0.44. That supports a large change's direction, and not its size. The other quantities are unchecked. No measured shift was compared for Sn. Measured with Sr alone, in other stacks: the most negative of five caps of unknown dose (Kirsch et al., Applied Physics Letters, 2008), whose shifts were 0.25 to 0.6 V in size (Sivasubramani et al., VLSI Symposium 2007).", "limits": "There is no silicon channel, gate metal or fixed charge, and the layer was put at the interface by hand. The potentials have no explicit long-range electrostatics. PET-MAD's energies favour large dipoles more than r²SCAN's do, so it probably exaggerates differences between layers. The slab's free faces can set its gap. The melt's height is fixed by an assumed volume for each oxide, which the added thickness mostly repeats.", "note": "This is one small glass. Its step scatters from glass to glass by 0.6 to 1.2 V, depending on the layer, so only the mean of many is a prediction. A state's shares are as the DFT code divides it among the atoms, and another division would give other shares.", "zero_of_the_shifts": "The blank only adds HfO₂ to HfO₂, which should shift nothing, yet its vacuum step lies 0.26 ± 0.05 V from that of the stack with no layer, for an unknown cause. So the zero of these shifts is unsure by about that much, and those from the blank were mostly more negative than the measured ones.", "threshold_shift_of_all_cells_V": {"mean": -0.89, "standard_error": 0.088, "cells": 121, "mean_from_the_stack_with_no_layer": -0.623}, "r2SCAN": {"vacuum_step_hafnia_less_silica_eV": -0.242, "slab_gap_eV": 3.454, "highest_filled_state_shares": {"O": 0.96, "Si": 0.0, "Hf": 0.04, "Sr": 0.0, "Sn": 0.0}, "lowest_empty_state_shares": {"O": 0.6, "Si": 0.04, "Hf": 0.04, "Sr": 0.04, "Sn": 0.27}, "threshold_shift_V": -1.383, "largest_force_left_eV_per_angstrom": 0.061, "dopants": {"Sn": {"effective_coordination_number": 4.99, "oxygen_bond_angstrom": 2.032, "share_of_its_oxygens_on_Si": 0.55, "share_of_its_oxygens_on_Hf": 0.73}, "Sr": {"effective_coordination_number": 4.82, "oxygen_bond_angstrom": 2.481, "share_of_its_oxygens_on_Si": 0.65, "share_of_its_oxygens_on_Hf": 0.57}}, "Si_O_Si_bridges": 40, "oxygens_on_one_Si": 18, "O_O_bonds": 0}, "structure_from_the_learned_potentials": {"cell_angstrom": [10.5, 10.5, 29.0], "elements": "O Si O O O O O O O O O O O Si Si Si O O Si Si O O O O Si Si O Si Si O Si O Si O O O O Si O Si Si O O O Si O O O O O Si O O O O O O O Si O Si O Si O O Si Si Si Si O O O O Hf O O O Hf O O O Hf O O Hf O O Hf Hf O O Hf O O O O Hf O O O O Hf Hf O Hf O Hf Hf O Hf O O O Hf O O Hf O O Hf O O O Hf Hf O Hf O O O O Hf Hf O O Hf O O O O O Hf O O O O O O Sr Sr Sr O O O O Sr O Sr O Sn Sr Sn", "tags": "100110001110111100110010000011100110110001111101011010011110000111001100121121222111221122211111122121222221211212221121221121112212211221112221111111111111111111", "positions_angstrom": [[7.925, 0.258, 11.412], [8.002, 7.991, 5.993], [7.133, 3.147, 7.364], [7.858, 6.476, 9.462], [2.198, 7.792, 14.842], [8.863, 3.274, 5.456], [6.727, 7.056, 5.606], [1.797, 2.548, 8.443], [0.061, 10.036, 11.879], [8.426, 8.56, 12.572], [3.198, 8.508, 17.818], [3.029, 1.208, 6.529], [2.515, 0.251, 12.217], [4.127, 10.39, 12.113], [0.609, 3.141, 13.76], [4.598, 9.437, 17.739], [7.755, 9.486, 5.331], [6.931, 1.698, 5.107], [6.844, 1.481, 11.42], [1.536, 3.929, 11.181], [6.109, 5.636, 7.739], [7.339, 0.576, 7.467], [7.239, 2.768, 12.28], [2.779, 5.827, 8.344], [5.842, 5.8, 6.152], [6.678, 1.872, 8.234], [9.803, 2.257, 7.912], [6.895, 0.259, 5.908], [4.379, 8.813, 9.399], [3.496, 6.368, 16.403], [1.856, 6.794, 16.178], [10.271, 7.116, 8.124], [10.006, 3.238, 6.593], [0.267, 3.804, 10.058], [5.21, 2.938, 15.671], [5.298, 10.439, 5.911], [5.06, 5.72, 10.031], [6.594, 2.986, 16.544], [10.113, 4.796, 7.039], [2.876, 5.554, 6.745], [8.895, 7.682, 8.782], [6.885, 1.989, 9.828], [7.579, 1.8, 16.088], [4.465, 9.763, 10.67], [9.071, 9.556, 11.454], [9.874, 3.634, 14.707], [8.03, 8.326, 7.577], [2.598, 5.124, 10.831], [1.516, 6.285, 6.16], [2.09, 2.448, 11.31], [1.024, 0.97, 11.684], [4.183, 9.732, 8.076], [4.389, 9.489, 13.45], [0.881, 2.665, 5.944], [4.234, 6.1, 6.021], [9.145, 8.727, 9.995], [4.435, 9.612, 16.057], [3.301, 7.678, 9.891], [3.436, 6.056, 9.799], [3.01, 3.944, 6.551], [10.464, 6.344, 6.7], [6.355, 4.455, 5.336], [4.367, 0.51, 7.114], [1.861, 2.681, 14.635], [0.318, 1.137, 10.142], [6.23, 6.465, 9.113], [2.219, 2.569, 6.863], [7.271, 3.165, 5.751], [0.376, 2.388, 9.159], [5.765, 8.012, 9.093], [9.401, 7.14, 5.694], [5.075, 1.674, 8.017], [7.483, 10.092, 19.986], [9.182, 10.109, 23.465], [10.384, 10.01, 15.482], [1.039, 5.42, 15.996], [5.682, 8.645, 22.072], [7.383, 8.65, 18.552], [2.182, 0.868, 21.885], [2.182, 3.393, 22.074], [7.432, 0.902, 23.841], [9.214, 3.185, 19.537], [6.128, 2.658, 18.147], [1.095, 10.06, 19.512], [7.431, 7.526, 22.362], [3.93, 6.153, 23.833], [4.08, 0.034, 18.932], [5.824, 4.054, 19.717], [2.182, 10.11, 23.467], [3.933, 8.961, 23.893], [9.18, 0.862, 21.882], [5.941, 0.966, 19.544], [0.02, 4.703, 20.102], [0.26, 7.488, 20.226], [7.661, 8.722, 15.689], [9.256, 9.318, 18.207], [9.157, 6.238, 19.655], [3.932, 0.903, 23.837], [2.182, 8.643, 22.074], [9.656, 3.876, 17.714], [5.682, 6.119, 21.88], [2.052, 4.771, 20.106], [3.932, 2.278, 22.366], [9.182, 3.388, 22.077], [5.682, 4.862, 23.462], [7.429, 3.712, 23.892], [3.93, 7.529, 22.363], [2.348, 1.274, 19.195], [7.431, 8.96, 23.888], [9.619, 8.497, 16.351], [4.356, 2.239, 20.181], [0.433, 3.71, 23.892], [7.811, 4.713, 19.786], [5.683, 10.111, 23.465], [9.183, 8.64, 22.074], [0.429, 6.151, 23.842], [9.602, 0.09, 19.87], [3.608, 7.684, 20.217], [9.185, 6.112, 21.881], [9.362, 5.044, 16.132], [2.176, 6.117, 21.883], [3.932, 3.712, 23.891], [7.62, 7.468, 20.158], [7.747, 7.396, 13.99], [0.431, 7.523, 22.367], [0.931, 7.775, 17.131], [4.194, 6.526, 18.564], [2.146, 6.114, 18.656], [0.432, 8.959, 23.893], [7.431, 6.154, 23.833], [8.803, 6.75, 17.738], [2.181, 4.861, 23.465], [7.431, 2.275, 22.367], [2.255, 3.261, 18.916], [5.588, 5.214, 18.149], [0.432, 2.274, 22.366], [5.682, 3.395, 22.071], [5.697, 6.938, 14.26], [0.321, 1.934, 20.275], [6.147, 10.273, 17.821], [5.684, 0.869, 21.885], [9.182, 4.86, 23.465], [0.43, 0.9, 23.837], [9.363, 6.84, 15.078], [4.076, 5.01, 20.116], [7.763, 5.676, 13.098], [9.05, 1.402, 18.597], [7.308, 2.354, 20.321], [8.751, 4.433, 11.474], [9.937, 1.661, 16.41], [2.913, 3.603, 16.56], [5.516, 8.005, 18.013], [7.403, 4.379, 16.091], [0.756, 4.336, 12.574], [0.189, 1.804, 12.88], [6.381, 0.209, 14.983], [2.034, 1.226, 17.299], [2.108, 0.098, 14.988], [5.373, 1.021, 12.126], [1.813, 8.199, 19.204], [5.991, 4.331, 13.828], [4.181, 7.932, 14.927]]}, "structure_after_r2SCAN": {"cell_angstrom": [10.5, 10.5, 29.0], "elements": "O Si O O O O O O O O O O O Si Si Si O O Si Si O O O O Si Si O Si Si O Si O Si O O O O Si O Si Si O O O Si O O O O O Si O O O O O O O Si O Si O Si O O Si Si Si Si O O O O Hf O O O Hf O O O Hf O O Hf O O Hf Hf O O Hf O O O O Hf O O O O Hf Hf O Hf O Hf Hf O Hf O O O Hf O O Hf O O Hf O O O Hf Hf O Hf O O O O Hf Hf O O Hf O O O O O Hf O O O O O O Sr Sr Sr O O O O Sr O Sr O Sn Sr Sn", "tags": "100110001110111100110010000011100110110001111101011010011110000111001100121121222111221122211111122121222221211212221121221121112212211221112221111111111111111111", "positions_angstrom": [[7.974, 0.316, 11.374], [8.002, 7.991, 5.993], [7.133, 3.147, 7.364], [7.888, 6.492, 9.43], [2.421, 7.728, 14.617], [8.863, 3.274, 5.456], [6.727, 7.056, 5.606], [1.797, 2.548, 8.443], [0.097, 10.037, 11.832], [8.422, 8.679, 12.587], [3.434, 8.618, 17.499], [3.029, 1.208, 6.529], [2.562, 0.198, 12.123], [4.183, 10.4, 12.026], [0.844, 3.098, 13.68], [4.859, 9.52, 17.525], [7.755, 9.486, 5.331], [6.931, 1.698, 5.107], [6.857, 1.507, 11.388], [1.715, 3.869, 11.105], [6.109, 5.636, 7.739], [7.339, 0.576, 7.467], [7.243, 2.749, 12.301], [2.779, 5.827, 8.344], [5.842, 5.8, 6.152], [6.678, 1.872, 8.234], [9.803, 2.257, 7.912], [6.895, 0.259, 5.908], [4.429, 8.804, 9.369], [3.763, 6.37, 16.19], [2.109, 6.736, 15.958], [10.271, 7.116, 8.124], [10.006, 3.238, 6.593], [0.344, 3.787, 10.098], [5.4, 3.032, 15.444], [5.298, 10.439, 5.911], [5.118, 5.742, 10.028], [6.808, 3.042, 16.271], [10.113, 4.796, 7.039], [2.876, 5.554, 6.745], [8.895, 7.682, 8.782], [6.891, 2.014, 9.812], [7.771, 1.842, 15.799], [4.581, 9.773, 10.608], [9.096, 9.595, 11.42], [10.032, 3.651, 14.454], [8.03, 8.326, 7.577], [2.73, 5.087, 10.773], [1.516, 6.285, 6.16], [2.238, 2.372, 11.17], [1.097, 0.928, 11.597], [4.183, 9.732, 8.076], [4.486, 9.482, 13.32], [0.881, 2.665, 5.944], [4.234, 6.1, 6.021], [9.14, 8.744, 9.985], [4.753, 9.68, 15.835], [3.35, 7.684, 9.873], [3.509, 6.066, 9.763], [3.01, 3.944, 6.551], [10.464, 6.344, 6.7], [6.355, 4.455, 5.336], [4.367, 0.51, 7.114], [1.99, 2.512, 14.593], [0.337, 1.117, 10.09], [6.282, 6.466, 9.104], [2.219, 2.569, 6.863], [7.271, 3.165, 5.751], [0.378, 2.399, 9.155], [5.798, 8.006, 9.036], [9.401, 7.14, 5.694], [5.075, 1.674, 8.017], [7.767, 10.152, 19.707], [9.497, 10.17, 23.18], [10.586, 9.997, 15.239], [1.302, 5.362, 15.772], [5.996, 8.706, 21.786], [7.637, 8.761, 18.237], [2.497, 0.929, 21.6], [2.498, 3.454, 21.788], [7.747, 0.963, 23.556], [9.524, 3.196, 19.27], [6.388, 2.742, 17.882], [1.393, 10.078, 19.306], [7.746, 7.588, 22.076], [4.245, 6.214, 23.548], [4.368, 0.043, 18.769], [6.158, 4.136, 19.46], [2.497, 10.171, 23.181], [4.248, 9.022, 23.608], [9.495, 0.924, 21.597], [6.224, 1.03, 19.3], [0.318, 4.741, 19.799], [0.578, 7.534, 19.955], [7.883, 8.641, 15.751], [9.585, 9.248, 18.003], [9.461, 6.295, 19.404], [4.247, 0.964, 23.551], [2.497, 8.704, 21.789], [9.95, 3.791, 17.429], [5.998, 6.18, 21.595], [2.346, 4.831, 19.85], [4.247, 2.339, 22.081], [9.497, 3.449, 21.792], [5.997, 4.923, 23.177], [7.744, 3.774, 23.606], [4.245, 7.59, 22.078], [2.642, 1.314, 19.045], [7.746, 9.022, 23.603], [9.922, 8.456, 16.134], [4.628, 2.279, 19.929], [0.748, 3.771, 23.606], [8.147, 4.755, 19.527], [5.998, 10.172, 23.18], [9.498, 8.701, 21.788], [0.744, 6.212, 23.556], [9.892, 0.074, 19.629], [3.911, 7.75, 19.927], [9.5, 6.173, 21.595], [9.584, 5.077, 15.979], [2.491, 6.178, 21.598], [4.247, 3.773, 23.606], [7.925, 7.537, 19.835], [7.9, 7.352, 13.914], [0.746, 7.584, 22.082], [1.212, 7.754, 16.889], [4.501, 6.561, 18.307], [2.448, 6.155, 18.392], [0.747, 9.02, 23.608], [7.746, 6.215, 23.548], [9.212, 6.598, 17.433], [2.496, 4.922, 23.179], [7.746, 2.336, 22.082], [2.536, 3.292, 18.709], [5.982, 5.348, 17.933], [0.747, 2.336, 22.08], [5.997, 3.456, 21.786], [5.867, 6.992, 14.134], [0.631, 1.964, 20.001], [6.401, 10.378, 17.568], [5.999, 0.93, 21.599], [9.497, 4.921, 23.18], [0.745, 0.961, 23.552], [9.621, 6.843, 14.82], [4.379, 5.053, 19.829], [7.839, 5.712, 12.928], [9.342, 1.383, 18.362], [7.604, 2.411, 20.036], [9.101, 4.122, 11.948], [10.122, 1.643, 16.161], [3.141, 3.56, 16.408], [5.753, 8.1, 17.81], [7.63, 4.428, 15.836], [1.147, 4.304, 12.576], [0.288, 1.867, 12.726], [6.718, 0.168, 14.706], [2.344, 1.201, 17.146], [2.365, 0.026, 14.971], [5.384, 1.061, 12.054], [2.13, 8.247, 18.945], [5.959, 4.459, 13.609], [4.373, 7.985, 14.797]]}, "run_times": ["melt and quench of 2 cells with the learned potential PET-MAD, 64 runs (162 atoms): 2,131 to 4,715 s each on 4 vCPUs (AMD EPYC, Intel Xeon).", "r²SCAN relaxation, 127 runs (162 atoms): 116 to 2,075 s each on 16 vCPUs (AMD EPYC, Intel Xeon).", "HSE06 single point, 3 runs (162 atoms): 518 to 958 s each on 16 vCPUs (AMD EPYC)."]}